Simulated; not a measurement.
{"formula": "Zr6FeZn2", "space_group": "P-62m", "property": "optical response and colour of a metal", "method": {"name": "r²SCAN", "program": "dft", "known_error": "In our tests on 21 metals, its reflectance near 633 nm missed the measured one by 4 percentage points in the median, but by 19 to 28 in copper, TiN and AuAl₂, and in an earlier test by 38 in VN."}, "notes": ["The spectrum is that of independent particles, without local fields or spin–orbit coupling. The free electrons' damping isn't calculated, but taken as 0.1 eV. The transitions between bands are smeared by 0.1 eV, and their lifetimes, which would smooth peaks and dips, are left out.", "A reflectance is a flat surface's at normal incidence, and the colour is that of its mirror reflection in daylight. They and ε are means over polarisations. The film is free-standing and has that mean ε, and the sunlight is AM1.5G. The sphere is far smaller than the wavelength, and a value for a range is a mean over photon energy.", "These are the figures of the magnetic order that is given, and can change much with that order. The plasma energy and colour can be far off if the moments are false.", "The lowest plasmon is taken as the first energy at which ε₁ rises through zero with an ε₂ under 2, or under 5 if that zero is sharp. The strongest peak of energy loss can lie far higher. Over 8 eV ε₁ often grazes zero, so the plasmon can be many eV wide, and another zero could have counted. Its energy hasn't been tested against measurement.", "The remaining notes are on the crystal's structure and ground state.", "r²SCAN puts the magnetic metals Cr, Fe and Co too low in energy beside many of their compounds, so one that has been made can seem unstable, most of all where that element is among its competing phases.", "r²SCAN can give a metal moments that are too large, or that the real one lacks, and can choose the wrong order."], "caution": "The crystal's structure or ground state is in some doubt; see the notes after the results.", "structure": {"cell": {"a": 7.903, "c": 3.286}, "sites": [["Zr", "3f", 0.3974, 0, 0], ["Zr", "3g", 0.7497, 0, 0.5], ["Fe", "1a", 0, 0, 0], ["Zn", "2d", "1/3", "2/3", 0.5]], "relaxed_in": "r²SCAN", "starting_structure": "a calculated one from the Alexandria database"}, "values": {"unscreened_plasma_energy_of_free_electrons_eV": 3.02, "least_unscreened_plasma_energy_over_polarisations_eV": 2.31, "polarisation_of_plasmon_and_onset": "along c", "lowest_plasmon_eV": 16.23, "interband_onset_eV": null, "reflectance_percent": {"450 nm": 55, "550 nm": 55, "633 nm": 55, "650 nm": 55}, "permittivity_at_633_nm": {"ε1": 0.11, "ε2": 21}, "interband_ε2": {"0.5 eV": 96, "0.75 eV": 62, "1 eV": 42, "1.25 eV": 29, "1.5 eV": 25, "2 eV": 21, "3 eV": 15, "5 eV": 8.7}, "colour_CIELAB": {"L*": 79, "a*": 0, "b*": 0, "C*": 0}, "sunlight_absorbed_by_an_opaque_piece_percent": 39, "daylight_through_a_10_nm_film_percent": 22, "width_of_hyperbolic_range_eV": 0.0, "absorption_of_a_small_sphere_in_water_um2_per_um3": {"400 to 700 nm": 14, "700 to 1350 nm": 5.3}, "mean_interband_ε2_from_800_to_2500_nm": 46}, "ground_state": {"method": "r²SCAN", "program": "dft", "energy_above_hull_meV_per_atom": 52, "magnetic_order": "ferromagnetic", "kind_of_order_is_decided_in_this_method": false}, "notes_on_the_results": {"notes": ["The free electrons' plasma energy is 3.02 eV (2.3 across c and 4.1 along c). The plasmon is given for light polarised along c, where the crystal conducts best. That polarisation's ε₁ first rises through zero at 1.67 eV, but with an ε₂ of 19 that is too damped to count as a plasmon. The lowest zero that is sharp, or has little loss, is the plasmon at 16.23 eV.", "For light polarised along c, the ε₂ of the transitions between bands is already over 1 at 0.3 eV, the lowest energy that is looked at, so no onset is given. A clear window, in which it stays under 1 just above the plasmon, is looked for only where the plasmon lies under 5 eV.", "At 633 nm, depending on the polarisation, it reflects 53% across c and 57% along c, a contrast of 3 points by the unrounded values.", "The absorption of a small sphere of it in water has no strong, clear peak between 0.5 and 5 eV, but rises to 62 μm² per μm³ by 5 eV. The sphere's plasmon needs ε₁ near −3.5 and a small ε₂.", "From 1.67 eV to 1.97 eV, ε₁ is negative for one polarisation and positive for another, and that is the widest of several such stretches. But to count as hyperbolic it has to be larger in size than ε₂ in both, and no such range is 0.05 eV wide. Within that stretch it comes nearest at 1.73 eV, where ε is −2.4 + 20i across c and 2.3 + 21i along c.", "The remaining notes are on the crystal's structure and ground state.", "The magnetic order is undecided, since the lowest states are too close to rank with confidence."]}, "run_times": {"this_property": ["r²SCAN single point with independent-particle optics (9 atoms, 735 k-points, 87 empty bands, k·p interpolation between the k-points, spin-polarised): 58 min on 4 vCPUs (AMD EPYC)."]}}